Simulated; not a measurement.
{"formula": "NiPt", "space_group": "P-6m2", "property": "Bader charges", "method": {"name": "r²SCAN, with Bader's analysis of the density", "program": "our DFT code", "known_error": "In our tests on over 100 crystals, our DFT code's and VASP's mean charges of an element differed by 0.01 e in the median, and by about 0.3 e at most, in perchlorates, where our DFT code's match a calculation with all the electrons."}, "notes": ["A Bader charge is not an oxidation state: in a salt it's usually smaller, and in an alloy it also counts how the atoms share the space.", "Our own script averages the atoms' charges, and gives any maximum of the density on a bond between two like atoms of a non-metal or metalloid to those atoms.", "Electrons between the atoms, as in an electride, count as an atom's unless the density has a maximum there.", "The values leave out spin–orbit coupling.", "The remaining notes are on the crystal's structure and ground state.", "r²SCAN can give a metal moments that are too large, or that the real one lacks, and can choose the wrong order."], "caution": "The crystal's structure or ground state is in some doubt; see the notes after the results.", "structure": {"cell": {"a": 2.72, "c": 4.159}, "sites": [["Ni", "1a", 0, 0, 0], ["Pt", "1d", "1/3", "2/3", 0.5]], "relaxed_in": "r²SCAN", "starting_structure": "a calculated one from the Open Quantum Materials Database"}, "values": {"mean_charges_e": {"Ni": 0.36, "Pt": -0.36}, "mean_basin_volumes_Å3": {"Ni": 10.6, "Pt": 16.0}}, "ground_state": {"method": "r²SCAN", "program": "our DFT code", "energy_above_hull_meV_per_atom": 103, "magnetic_order": "ferromagnetic"}, "notes_on_the_results": {"notes": ["The remaining notes are on the crystal's structure and ground state.", "The crystal lies 103 meV per atom above another structure of this formula, one from the Materials Project in space group P4/mmm."]}, "run_times": {"this_property": ["Our DFT code, r²SCAN single point with Bader charges (2 atoms, 9,216 k-points, spin-polarised): 73 s on 4 vCPUs (Intel Xeon)."]}}